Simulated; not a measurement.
{"formula": "Al2O3", "space_group": "R-3c", "property": "point defect", "of": {"defect": "As on Al's site"}, "method": {"name": "r²SCAN supercell at one k-point, searched from several starting structures in PBEsol, corrected for its size, and set against HSE06's band edges, with the energies of the states that are stable or nearly so from a larger supercell of 190 atoms", "program": "VASP 6.6.1, with our DFT code for the band edges and the permittivity, and pydefect 0.10.1 for the correction", "known_error": "This sort of defect wasn't checked systematically, but donors' levels deeper than 0.1 eV were 0.4 eV from measured ones on average, and anion vacancies' 0.6 eV; formation energies were 0.5 eV off for Schottky and Frenkel pairs, nearly all in halides, and a like calculation of neutral oxygen vacancies was 0.8 eV off; those tests had no larger supercell."}, "notes": ["Charges from +2 to −4 were calculated, in a supercell of 80 atoms whose images lie 9.5 Å apart. There, at one mean-value k-point, away from Γ, VASP relaxed 33 defect structures with PBEsol, and then, with r²SCAN, the best at each charge that the defect held. A relaxation stops, often at its first step in the second functional, once it is predicted to gain under 4 meV more in the first or 8 meV in the second, and that gain is counted. One that runs out of steps may have up to 50 meV left. The size correction (after Kumagai and Oba) uses a static permittivity of 9.3 to 11.3 by axis.", "The remaining notes are on the crystal's structure and ground state.", "The gap in r²SCAN is typically 20 to 30% too narrow, by our tests."], "values": {"host_band_gap_eV": 8.09, "stable_charges": [2, 0, -1, -2, -4], "transition_levels": [{"charges": "+2/0", "above_valence_band_eV": 3.67, "below_conduction_band_eV": 4.42}, {"charges": "0/-1", "above_valence_band_eV": 6.17, "below_conduction_band_eV": 1.92}, {"charges": "-1/-2", "above_valence_band_eV": 6.64, "below_conduction_band_eV": 1.46}, {"charges": "-2/-4", "above_valence_band_eV": 7.75, "below_conduction_band_eV": 0.34}], "formation_energy_with_fermi_level_at_valence_band_top_eV": {"+2": -4.27, "+1": -0.45, "0": 3.07, "-1": 9.24, "-2": 15.88, "-3": 23.75, "-4": 31.39}, "formation_energy_with_fermi_level_in_mid_gap_eV": 3.07, "growth_for_these_energies": {"favours_the_defect": "most", "chemical_potentials_from_elements_at_0_K_eV": {"As": 0.0, "Al": -5.04}, "in_equilibrium_with": ["solid Al₄As₂O₉ (structure by analogy)"]}, "unpaired_electrons": {"+2": 0, "0": 0, "-1": 1, "-2": 0, "-4": 0}, "capture_of_a_carrier": {"charge_before": 2, "captures": "electron", "zero_phonon_line_eV": 4.27, "relaxation_energy_eV": 2.06, "mean_phonon_energy_meV": 91, "huang_rhys_factor": 22.5, "classical_barrier_to_nonradiative_capture_eV": 0.59, "emission_peak_if_radiative_eV": 2.21, "emission_width_at_300_K_eV": 1.05}}, "structure": {"cell": {"a": 4.759, "c": 12.995}, "sites": [["Al", "12c", 0, 0, 0.1481], ["O", "18e", 0.3064, 0, 0.25]], "relaxed_in": "r²SCAN", "starting_structure": "a measured one from the Crystallography Open Database"}, "ground_state": {"method": "r²SCAN", "program": "our DFT code", "energy_above_hull_meV_per_atom": 0, "magnetic_order": "none"}, "notes_on_the_results": {"notes": ["Aligned by the mean electrostatic potential, HSE06's valence-band top lies 0.89 eV below r²SCAN's, and its conduction-band bottom 0.05 eV above r²SCAN's, whose gap is 7.16 eV with the supercell's settings. Unless it is said below, a deep level stays put while those edges move, so its depth changes by that edge's shift.", "With r²SCAN, VASP also relaxed the states that are stable or nearly so in a larger supercell, of 190 atoms whose images lie 12.7 Å apart, and corrected them likewise. That changed their energies by −0.01 eV at +2, −0.02 eV at +1, −0.05 eV at 0, −0.11 eV at −1, −0.20 eV at −2, −0.38 eV at −3 and −0.64 eV at −4. The results include those changes, while the structures, the relaxation that follows a capture and any other state's energy are the first cell's. Counting from the valence-band top, the first cell alone gave (+2/0) at 3.69 eV; (0/−1) at 6.23 eV; (−1/−2) at 6.72 eV; (−2/−4) at 7.97 eV. A still larger cell might move (−2/−4) by up to as much again, either way.", "The level (+2/0) takes more than one electron at once (negative U), and there the charge +1 lies 0.15 eV higher. The level (−2/−4) takes more than one electron at once (negative U), and there the charge −3 lies 0.12 eV higher.", "At a charge of +2, it has 6 O at 1.80 to 1.89 Å, where Al had 6 O at 1.86 to 1.97 Å. At a charge of 0, it has 6 O at 2.01 to 2.14 Å, where Al had 6 O at 1.86 to 1.97 Å. At a charge of −1, with one unpaired electron and 68% of the atoms' spin on one As, it has 3 O at 1.98 Å, where Al had 6 O at 1.86 to 1.97 Å (of which 3 O are now 2.58 Å away), and lies 0.6 Å off the site. At a charge of −2, it has 3 O at 2.00 Å, where Al had 6 O at 1.86 to 1.97 Å (of which 3 O are now 2.80 Å away), and lies 0.8 Å off the site. At a charge of −4, it has 2 O at 1.96 to 2.02 Å and 1 Al at 2.35 Å, where Al had 6 O at 1.86 to 1.97 Å (of which 4 O are now 2.51 to 2.97 Å away), and lies 1.0 Å off the site.", "At a charge of +2 the defect can capture an electron from the conduction-band bottom, which frees 4.27 eV. The atoms then move, by 1.6 amu^½ Å in mass-weighted distance, and give 2.06 eV to phonons, so the emission peaks at 2.21 eV. Of that relaxation, 0.49 eV is the correction for the cell's size, mostly for the ions' polarisation beyond it. The motion and its forces are only those within the cell. By the forces that set off that motion, the phonons' mean energy is 91 meV, and so the Huang–Rhys factor is 22. That makes the band 1.02 eV wide at half its height in the cold, and 1.05 eV at 300 K. The two states' parabolas cross 0.59 eV up, which is the classical barrier to capture without light. Any error in HSE06's gap passes into these energies. This capture is at the level (+2/+1), 3.83 eV above the valence-band top and 4.27 eV below the conduction-band bottom. That isn't among the levels above, since the state at a charge of +1 misses being stable by 0.15 eV where it comes nearest. In that state, with one unpaired electron and 69% of the atoms' spin on one As and three O, it has 6 O at 1.93 to 2.03 Å, where Al had 6 O at 1.86 to 1.97 Å. Stiff modes rule the phonons' mean energy, so the Huang–Rhys factor is a lower bound. In our tests in GaN, this method's emission peaks were 0.15 to 0.9 eV too low.", "O₂ is taken as no richer than at 1000 K and 1 bar, and all else is at 0 K. With the Fermi level less than 2.14 eV above the valence-band top, or less than 0.25 eV below the conduction-band bottom, its energy is below zero, so it would form until it had pushed the Fermi level back.", "The size correction reaches 3.1 eV in the first supercell, so the energy at a charge of −3 and −4 is less sure. Only the nearest neighbours are listed, so longer bonds may be left out. HSE06 often makes so wide a gap too narrow, by a few tenths of an eV or, in the widest, by over 2 eV, so levels may lie further from one edge or both than is given, and one just inside the true gap may be missed. The edges' error also passes into the formation energies of charged states, and of those with a shallow or localised carrier.", "The functionals r²SCAN and HSE06 agree that this defect can turn positive (a donor level) or negative (an acceptor level), and that it is stable at a charge of +2, 0, −1, −2 and −4. A level counts here however deep it is, and needn't dope the crystal. Of the levels that can be compared, (−1/−2) differs most: r²SCAN and HSE06 put it 82% and 80% of the way up their gaps, and differ by 2% of the gap. These results aren't independent: the hybrid starts from r²SCAN's structures and spins and tries no other charge, and r²SCAN takes HSE06's band edges. The defect wasn't calculated in DD-RSH-CAM.", "Across a series of dopants on Al's site in this crystal, r²SCAN, HSE06 and DD-RSH-CAM agree on the trend of the levels that all three give as values. Among 5 dopants, 13 pairs of those levels have the same charges and lie at least 5% of the gap apart in some functional, and all three put 13 of these pairs in the same order. That leaves out any level that one of them doesn't settle, on which they may agree less. On whether a dopant can turn positive, negative, both or neither anywhere in the gap, they agree for 6 of the 6 whose stable charges all three give."]}, "run_times": {"this_property": ["Our DFT code, r²SCAN single point (10 atoms, 100 k-points): 6 s on 4 vCPUs (Intel Xeon).", "Our DFT code, HSE06 single point with band energies (10 atoms, 4×4×4 k-mesh, bands at 1 k-point): 9 s on 16 vCPUs (AMD EPYC).", "Our DFT code, r²SCAN single point with band energies (10 atoms, 6×6×6 k-mesh, bands at 4 k-points): 5 s on 4 vCPUs (Intel Xeon).", "Our DFT code, r²SCAN DFPT Γ-point phonons, permittivity and Born charges with their ground state (10 atoms, 100 k-points, further k-points of its own for the field's response): 9 s on 16 vCPUs (AMD EPYC).", "pydefect, finite-size charge corrections, 40 runs: 2 to 4 s each on 4 vCPUs (AMD EPYC), summing to 1.9 min.", "Its runs, timed or not, include those on the perfect crystal, and any on an element, but not those behind its hull of competing phases."]}}